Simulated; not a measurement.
{"formula": "AgCrF4", "space_group": "P2_1/c", "property": "surface energy and band edges", "of": {"face": "(1 0 -1)", "termination": "F, with F at 0.42 Å and AgCr at 0.90 Å beneath it as cut"}, "method": {"name": "r²SCAN+U (U = 1 eV on Cr) on a slab, with HSE06 for the band edges that are marked so", "program": "dft", "known_error": "Magnets with a gap are untested, and on ten faces of other crystals ionisation energies were on average 0.8 eV too low in r²SCAN and 0.4 eV off in HSE06, and up to 1.7 and 1.1 too low. No slab in those tests had a U."}, "notes": ["The slab was started in the crystal's magnetic order, and no other was tried at the face.", "The moments are sizes, for each element's outermost atoms, however deep those lie. Each is within a sphere whose radius is about 0.4 of its atom's shortest bond, so a change in that bond at the face changes the value by that alone.", "The cut breaks 5.4 Ag–F (2.31 Å) and 5.4 Cr–F (1.93 Å) bonds per nm², for the two new faces together.", "With a U, the d or f electrons at a face may have several states, and no other was sought.", "The slab is bare and stoichiometric. A learned potential (PET-OMat) chose its cut and starting positions, from which r²SCAN+U relaxed it, with its middle held. A reconstruction may have been missed.", "The remaining notes are on the crystal's structure and ground state.", "In our tests on five chlorides and bromides, the gap in r²SCAN with a U was up to 1.5 eV too narrow. We have tested no fluoride, whose gap may be several eV too narrow.", "r²SCAN+U can choose the wrong magnetic order, or give one to a crystal that really has none."], "caution": "The crystal's structure or ground state is in some doubt; see the notes after the results.", "values": {"surface_energy_J_per_m2": 0.72, "ionisation_energy_eV": 6.47, "electron_affinity_eV": 4.58, "ionisation_energy_hse06_eV": 7.53, "electron_affinity_hse06_eV": 4.03, "gap_at_face_eV": 1.89, "tensile_surface_stress_averaged_over_directions_N_per_m": 0.6, "outer_atoms_move_out_from_slab_middle_A": {"F": -0.08}, "moment_within_spheres_of_topmost_atoms_μB": {"Cr": 2.31}, "their_moment_within_spheres_in_the_crystal_μB": {"Cr": 2.39}}, "structure": {"cell": {"a": 5.975, "b": 4.957, "c": 5.253, "beta": 97.3}, "sites": [["Ag", "2a", 0, 0, 0], ["Cr", "2d", 0.5, 0, 0.5], ["F", "4e", 0.2014, 0.1201, 0.4154], ["F", "4e", 0.4104, 0.8167, 0.7958]], "relaxed_in": "r²SCAN+U (U = 1 eV on Cr)", "starting_structure": "a calculated one, made by putting other elements into a structure from the Materials Project or the Crystallography Open Database and relaxing it with the learned potential PET-OMat", "slab": {"atoms": 60, "thickness_A": 20.9, "surface_cell": {"a": 4.96, "b": 7.44, "gamma": 90.0}}}, "ground_state": {"method": "r²SCAN+U", "program": "dft", "energy_above_hull_meV_per_atom": 13, "magnetic_order": "ferromagnetic", "kind_of_order_is_decided_in_this_method": false}, "notes_on_the_results": {"notes": ["The remaining notes are on the crystal's structure and ground state.", "The crystal's relaxation moved far from the starting structure.", "The magnetic order is undecided, since the lowest states are too close to rank with confidence.", "The gap depends on the order: in r²SCAN+U and on the same k-points, another state, with opposed spins and no net moment, has a gap that is 0.44 eV wider."]}, "run_times": {"this_property": ["The learned potential PET-OMat, first guess at the structure, which DFT may not use (12 atoms): 16 s on 4 vCPUs (AMD EPYC).", "The learned potential PET-OMat, screening and relaxations of candidate slabs, 3 runs (at most 96 atoms): from 72 s (1 face) to 11 min (15 faces) on 16 vCPUs (AMD EPYC), summing to 14 min.", "r²SCAN+U relaxation in a fixed cell, 6 runs (spin-polarised, cell with vacuum): from 61 s (24 atoms, 16 k-points, 7 steps) to 2.8 min (48 atoms, 12 k-points, 7 steps) on 16 vCPUs (Intel Xeon), summing to 11 min.", "r²SCAN+U single point, 7 runs (spin-polarised, cell with vacuum): from 18 s (36 atoms, 20 k-points) to 79 s (60 atoms, 15 k-points) on 16 vCPUs, summing to 5.5 min.", "r²SCAN+U single point, 3 runs (spin-polarised): from 18 s (12 atoms, 100 k-points) to 69 s (36 atoms, 6 k-points, cell with vacuum) on 4 vCPUs (Intel Xeon), summing to 2.2 min.", "r²SCAN+U single point, 2 runs (12 atoms, spin-polarised): 17 s (100 k-points) and 17 s (90 k-points) on 4 vCPUs (Intel Xeon).", "r²SCAN+U single point with band energies, 3 runs (spin-polarised, cell with vacuum): from 95 s (36 atoms, 20 k-points, bands at 28 k-points) to 4.8 min (60 atoms, 15 k-points, bands at 22 k-points) on 16 vCPUs (Intel Xeon), summing to 8.2 min.", "r²SCAN+U single point with band energies (12 atoms, 54 k-points, bands at 1 k-point, spin-polarised): 14 s on 4 vCPUs (Intel Xeon).", "HSE06 single point with band energies (12 atoms, 54 k-points, bands at 2 k-points, spin-polarised): 14 s on 16 vCPUs (AMD EPYC).", "HSE06 single point, 3 runs (spin-polarised, cell with vacuum): from 69 s (24 atoms, 9 k-points) to 4.0 min (36 atoms, 9 k-points) on 16 vCPUs (Intel Xeon), summing to 7.4 min.", "Together these used 12 vCPU-hours.", "These runs were for 3 cuts of its faces together."]}}